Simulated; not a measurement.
{"formula": "Ba3ThF10", "space_group": "Cmcm", "property": "spin–orbit splittings at the band edges", "method": {"name": "r²SCAN with spin–orbit coupling", "program": "dft", "known_error": "In our tests on 11 semiconductors with no atom heavier than tellurium, r²SCAN's split-off energies were typically 5% under the measured ones (in Carrier and Wei, arXiv:cond-mat/0403409), while its gaps are usually too narrow, and its spin splittings have had only one test against measurement (Sakano et al., arXiv:1205.3005)."}, "notes": ["The bands, and so the gap, were made self-consistent with spin–orbit coupling, with no atom moved.", "The crystal has an inversion, which with time reversal keeps every level twofold, so no band's spins are split.", "Coordinates of k are in the reciprocal axes of the conventional cell.", "The remaining notes are on the crystal's structure and ground state.", "The gap of a halide in r²SCAN is typically 25 to 35% too narrow, by our tests.", "With spin–orbit coupling a gap in r²SCAN is usually too narrow, so it needn't be nearer the real one than the gap without."], "values": {"r²SCAN_gap_without_the_coupling_eV": 7.42, "r²SCAN_gap_with_the_coupling_eV": 7.25, "valence_top_at": "zone-boundary point k = (0.5, 0.5, 0)", "conduction_bottom_at": "Γ", "valence_spin_splitting_meV": 0, "valence_spin_splitting_coefficient_α_eV_Å": 0, "conduction_spin_splitting_meV": 0, "conduction_spin_splitting_coefficient_α_eV_Å": 0}, "structure": {"cell": {"a": 11.149, "b": 13.561, "c": 6.36}, "sites": [["Ba", "4c", 0, 0.1082, 0.25], ["Ba", "8g", 0.218, 0.3918, 0.25], ["Th", "4c", 0, 0.6804, 0.25], ["F", "8e", 0.1353, 0, 0], ["F", "8f", 0, 0.4022, 0.0564], ["F", "8g", 0.1743, 0.5881, 0.25], ["F", "16h", 0.1246, 0.2239, 0.5264]], "relaxed_in": "r²SCAN", "starting_structure": "a guess, made by putting other elements into another crystal's structure, and relaxing or resizing it with learned potentials"}, "ground_state": {"method": "r²SCAN", "program": "dft", "energy_above_hull_meV_per_atom": 0, "magnetic_order": "none"}, "notes_on_the_results": {"notes": ["Without the coupling, neither edge is a threefold level that lies clear of the other bands, so no split-off energy is given."]}, "run_times": {"this_property": ["r²SCAN+SOC single point with band energies (28 atoms, 24 k-points, with a search for the band edges over many further k-points): 44 s on 16 vCPUs (Intel Xeon)."]}}